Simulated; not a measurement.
{"formula": "CaAgP3O9", "space_group": "P-1", "property": "Seebeck coefficient against doping and temperature", "of": {"carriers": "holes"}, "method": {"name": "Boltzmann equation at a constant relaxation time, on HSE06's bands with spin–orbit coupling, as our own script fitted them to its levels and r²SCAN's", "program": "The DFT code and BoltzTraP2 26.3.1", "known_error": "In our only tests with gaps over 1 eV in r²SCAN, on three oxides and TiCoSb, whose gaps reach 2.2 eV, it fell short of all 14 measured coefficients, typically by a third."}, "notes": ["BoltzTraP2 interpolated the bands from 122 k-points that symmetry leaves distinct, and misses further points near the edges by about 1 meV.", "Each mass is that of one parabolic band with as many holes and the same conductivity or Seebeck coefficient.", "The values without an axis are for grains of all orientations side by side. In so low a symmetry the axes are the conductivity's principal ones, which are found anew at each doping and temperature.", "While one sign of carrier conducts, the coefficient depends on how the relaxation time changes with energy, and not on its length. The second set of values has scattering in proportion to the density of states, which in doped crystals missed measurements by more, nearly always falling short, and sometimes had the wrong sign.", "The highest power factor is sought among the dopings of 10¹⁷ to 10²¹ per cm³ that give the coefficient the carriers' own sign, and leave the Fermi level within 0.5 eV of the gap.", "Doping only moves the Fermi level in the static crystal's bands, which is crude at 10²¹ per cm³. Phonon drag and polarons are left out, and whether the crystal can be so doped or so heated isn't calculated.", "The remaining notes are on the crystal's structure and ground state.", "r²SCAN puts Cu's and Ag's filled d levels too high, so such a compound's gap is typically 0.8 to 1.5 eV too narrow, and can close."], "caution": "Some of these results are doubtful; see the notes after them.", "values": {"net_doping_per_cm3": [1e+18, 1e+19, 1e+20, 1e+21], "seebeck_coefficient_microvolt_per_K": {"300 K": [705, 507, 309, 114], "600 K": [749, 550, 352, 149], "900 K": [770, 572, 373, 170]}, "seebeck_coefficient_with_scattering_by_density_of_states_microvolt_per_K": {"300 K": [656, 458, 262, 86], "600 K": [725, 527, 329, 131], "900 K": [755, 556, 358, 157]}, "seebeck_coefficient_by_axis_microvolt_per_K": {"best conducting": {"300 K": [715, 517, 319, 120], "600 K": [747, 549, 350, 143], "900 K": [763, 564, 365, 160]}, "second": {"300 K": [701, 503, 305, 109], "600 K": [752, 554, 356, 156], "900 K": [778, 579, 381, 180]}, "third": {"300 K": [684, 486, 289, 104], "600 K": [746, 547, 349, 151], "900 K": [774, 576, 377, 177]}}, "conductivity_over_relaxation_time_1e18_per_ohm_m_s": {"300 K": [0.0037, 0.037, 0.36, 3.1], "600 K": [0.0023, 0.023, 0.23, 1.9], "900 K": [0.0016, 0.016, 0.16, 1.4]}, "conductivity_over_relaxation_time_by_axis_1e18_per_ohm_m_s": {"best conducting": {"300 K": [0.0053, 0.053, 0.52, 4.6], "600 K": [0.0034, 0.034, 0.33, 2.9], "900 K": [0.0023, 0.023, 0.22, 1.9]}, "second": {"300 K": [0.0043, 0.043, 0.42, 3.4], "600 K": [0.0026, 0.026, 0.26, 2.2], "900 K": [0.0019, 0.019, 0.18, 1.6]}, "third": {"300 K": [0.0016, 0.016, 0.15, 1.1], "600 K": [0.00091, 0.0091, 0.089, 0.74], "900 K": [0.00062, 0.0062, 0.061, 0.54]}}, "fermi_level_below_the_valence_band_top_eV": {"300 K": [-0.16, -0.1, -0.03, 0.04], "600 K": [-0.37, -0.25, -0.13, 0.0], "900 K": [-0.59, -0.42, -0.24, -0.04]}, "conductivity_mass_in_electron_masses": {"300 K": [7.6, 7.6, 7.7, 9.2], "600 K": [12, 12, 12, 15], "900 K": [18, 18, 18, 21]}, "seebeck_mass_in_electron_masses": {"300 K": [5.2, 5.2, 5.1, 4.2], "600 K": [3.6, 3.6, 3.6, 3.0], "900 K": [2.8, 2.8, 2.8, 2.5]}, "highest_power_factor_over_relaxation_time_1e10_W_per_m_K2_s": {"300 K": 5.1, "600 K": 4.8, "900 K": 4.1}, "doping_at_that_power_factor_per_cm3": {"300 K": 4e+20, "600 K": 6e+20, "900 K": 7e+20}, "seebeck_coefficient_at_that_power_factor_microvolt_per_K": {"300 K": 183, "600 K": 197, "900 K": 201}, "gap_of_these_bands_eV": 5.01}, "structure": {"cell": {"a": 6.735, "b": 6.982, "c": 7.732, "alpha": 83.08, "beta": 82.16, "gamma": 83.71}, "sites": [["Ag", "2i", 0.0173, 0.1045, 0.1628], ["Ca", "2i", 0.4929, 0.7713, 0.8655], ["P", "2i", 0.1218, 0.609, 0.2227], ["P", "2i", 0.3223, 0.8277, 0.4448], ["P", "2i", 0.3274, 0.2972, 0.7802], ["O", "2i", 0.1155, 0.3632, 0.7173], ["O", "2i", 0.1776, 0.7566, 0.0712], ["O", "2i", 0.182, 0.4005, 0.2074], ["O", "2i", 0.1953, 0.6648, 0.3975], ["O", "2i", 0.2834, 0.8336, 0.6383], ["O", "2i", 0.2944, 0.009, 0.3242], ["O", "2i", 0.3273, 0.1113, 0.9011], ["O", "2i", 0.4125, 0.4539, 0.8528], ["O", "2i", 0.4483, 0.2641, 0.5917]], "relaxed_in": "r²SCAN", "starting_structure": "a guess, made by putting other elements into another crystal's structure, and relaxing or resizing it with learned potentials"}, "ground_state": {"method": "r²SCAN", "program": "dft", "energy_above_hull_meV_per_atom": 0, "magnetic_order": "none"}, "notes_on_the_results": {"notes": ["The holes are so heavy that they may hop rather than move in bands, which the calculation assumes.", "The bands are r²SCAN's, corrected by a fit to HSE06's own levels at 37 k-points. Near the edges the fit misses a point that is left out of it by about 2 meV, on average.", "The bands have a gap of 5.01 eV, against a gap of 3.62 eV in r²SCAN with spin–orbit coupling.", "Within 0.3 eV of their top, the valence bands have maxima at the zone-boundary point k = (0, 0.5, 0.5) (one valley) and at the zone-boundary point k = (0, 0.5, 0) (one valley, 0.17 eV lower). Here k is in the reciprocal axes of the conventional cell. Valleys with a barrier of under 15 meV between them count as one."]}, "run_times": {"this_property": ["r²SCAN+SOC single point with band energies, 5 runs (28 atoms, 36 k-points): from 19 s (bands at 7 k-points) to 93 s (bands at 46 k-points) on 16 vCPUs (Intel Xeon), summing to 4.4 min.", "Gaussian-process model of a hybrid's correction to the bands, 3 runs: 1 to 2 s each on 4 vCPUs (AMD EPYC), summing to 5 s.", "HSE06+SOC single point with band energies, 4 runs (28 atoms, 12 k-points, light settings): from 1.8 min (bands at 6 k-points) to 3.3 min (bands at 9 k-points) on 32 vCPUs (Intel Xeon), summing to 10 min.", "BoltzTraP2, band interpolation and Boltzmann transport (28 atoms, 9 bands, 122 irreducible k-points): 5 s on 4 vCPUs (AMD EPYC).", "BoltzTraP2, band interpolation and search for valleys (28 atoms, 9 bands, 122 irreducible k-points): 3 s on 4 vCPUs (AMD EPYC).", "Together these used 6.5 vCPU-hours."]}}